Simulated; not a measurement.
{"material": "amorphous SiO₂/largely crystalline HfO₂ with an oxide layer of 50% Hg and 50% Yb", "family": "dipole layers between amorphous silica and largely crystalline hafnia", "design": {"dopant": "Yb", "codopant": "Hg", "share": 50}, "added_cations_1e14_per_cm2": {"Hg": 3.63, "Yb": 3.63}, "method": "Learned potentials made this structure. NEP89 quenched the two films, and PET-MAD relaxed them, and then, with every mass set to 25 u, melted the middle of the stack at 5000 K, held it at 3200 K for 4.5 ps, cooled it to 1400 K in 9 ps and then to 100 K, and relaxed it. r²SCAN in VASP at 420 eV (PAW, Γ point, dipole correction) then relaxed it for up to 12 steps, towards 0.12 eV/Å. Atoms tagged 0 stayed where the potentials put them, and those tagged 2 moved as one body. A threshold shift is the vacuum step of a blank, which is the same stack with a layer of HfO₂, less this stack's. The learned potential is poor for open 4f shells, so it melted Lu in place of Yb, and only the DFT relaxation tells the two apart. There Yb is trivalent, with its 4f electrons held in the core, so their levels are left out of the gap. Our DFT code has no PAW file of Eu, Gd or Yb with 4f in the core, so VASP calculated these cells. The undoped ones are our DFT code's.", "check_against_measurements": "This method missed its check: for six elements, differences between mean shifts were 0.32 V off, where 0.25 was allowed and predicting no change gives 0.44. That supports a large change's direction, and not its size. The other quantities are unchecked. No measured shift was compared for Hg. No measured shift was compared for Yb.", "limits": "There is no silicon channel, gate metal or fixed charge, and the layer was put at the interface by hand. The potentials have no explicit long-range electrostatics. PET-MAD's energies favour large dipoles more than r²SCAN's do, so it probably exaggerates differences between layers. The slab's free faces can set its gap. The melt's height is fixed by an assumed volume for each oxide, which the added thickness mostly repeats.", "note": "This is one small glass. Its step scatters from glass to glass by 0.6 to 1.2 V, depending on the layer, so only the mean of many is a prediction. A state's shares are of its weight inside VASP's PAW spheres, and another division would give other shares.", "zero_of_the_shifts": "The blank only adds HfO₂ to HfO₂, which should shift nothing, yet its vacuum step lies 0.26 ± 0.05 V from that of the stack with no layer, for an unknown cause. So the zero of these shifts is unsure by about that much, and those from the blank were mostly more negative than the measured ones.", "r2SCAN": {"vacuum_step_hafnia_less_silica_eV": 0.604, "slab_gap_eV": 0.45, "highest_filled_state_shares": {"O": 0.94, "Si": 0.0, "Hf": 0.05, "Yb": 0.0, "Hg": 0.0}, "lowest_empty_state_shares": {"O": 0.47, "Si": 0.03, "Hf": 0.01, "Yb": 0.0, "Hg": 0.49}, "threshold_shift_V": -2.226, "largest_force_left_eV_per_angstrom": 2.176, "dopants": {"Hg": {"effective_coordination_number": 2.2, "oxygen_bond_angstrom": 2.059, "share_of_its_oxygens_on_Si": 0.88, "share_of_its_oxygens_on_Hf": 0.25}, "Yb": {"effective_coordination_number": 5.67, "oxygen_bond_angstrom": 2.227, "share_of_its_oxygens_on_Si": 0.21, "share_of_its_oxygens_on_Hf": 0.89}}, "Si_O_Si_bridges": 42, "oxygens_on_one_Si": 12, "O_O_bonds": 0}, "structure_from_the_learned_potentials": {"cell_angstrom": [10.5, 10.5, 29.0], "elements": "O Si O Si O O O Si Si Si Si O O O O O O O Si O O O O O O O O Si Si O O O Si Si Si Si O O O O O Si O Si Si O O Si O O O Si Si Si O O Si O O O O O O O O O O Si Si O O Si O O O O Hf O Hf O Hf O O O O O O O Hf O O O O Hf O Hf Hf Hf Hf Hf O O O O O O O O Hf Hf O O O O O O O O Hf Hf O O Hf O Hf O O Hf O Hf O Hf O O Hf O Hf O Hf Hf O Hf O O O O Yb Hg Yb O Hg O O Hg O O O Yb Yb O Hg O", "tags": "111000110111011110001100110111010010110011110001111000000001000001000001122112111111121221121221221122221211112111222112122222222112112122121122111111111111111111", "positions_angstrom": [[0.092, 4.438, 18.161], [3.784, 2.271, 12.009], [7.125, 2.107, 10.274], [8.991, 2.382, 6.343], [5.299, 9.043, 7.242], [9.316, 6.219, 5.257], [2.821, 1.544, 13.072], [10.476, 1.016, 10.529], [4.609, 7.704, 7.825], [4.571, 5.053, 12.898], [6.896, 1.817, 11.882], [1.471, 0.321, 10.251], [9.418, 9.768, 7.605], [10.138, 0.006, 11.774], [6.942, 5.666, 9.717], [5.295, 5.996, 11.752], [4.282, 5.114, 9.583], [3.86, 3.095, 8.13], [1.38, 1.75, 6.702], [6.755, 5.609, 5.25], [3.72, 3.885, 12.181], [4.908, 7.542, 9.442], [10.026, 8.776, 5.256], [5.055, 3.831, 5.991], [7.556, 3.017, 12.712], [9.206, 0.81, 9.516], [8.08, 2.36, 7.697], [5.429, 6.117, 10.128], [0.369, 4.256, 10.313], [8.469, 9.154, 14.271], [10.437, 7.407, 7.455], [7.427, 0.364, 12.332], [5.292, 5.45, 5.923], [2.692, 6.386, 6.274], [2.698, 1.002, 9.415], [8.342, 5.941, 8.883], [8.284, 5.378, 14.314], [9.599, 5.14, 9.637], [0.071, 2.704, 6.616], [8.96, 0.892, 5.639], [1.758, 4.248, 9.488], [7.557, 9.37, 12.968], [3.567, 5.977, 13.817], [9.916, 8.885, 11.496], [9.948, 10.167, 6.106], [8.339, 5.241, 7.442], [8.464, 3.611, 5.424], [7.765, 1.375, 8.985], [10.272, 8.597, 9.902], [0.713, 5.052, 11.681], [5.304, 1.767, 12.169], [4.161, 2.634, 6.608], [5.199, 0.071, 7.757], [8.218, 5.172, 5.823], [0.951, 0.298, 6.104], [2.693, 2.35, 5.937], [10.4, 7.28, 5.824], [2.547, 5.174, 7.367], [3.906, 0.121, 8.736], [0.268, 7.941, 12.486], [8.208, 7.57, 8.724], [5.4, 6.366, 7.29], [3.919, 6.022, 5.24], [6.625, 0.3, 8.465], [1.715, 1.569, 8.266], [3.37, 2.011, 10.456], [4.995, 1.237, 6.631], [9.597, 8.398, 8.454], [3.162, 4.442, 8.695], [3.12, 7.67, 7.168], [1.366, 6.71, 5.422], [8.994, 5.42, 15.873], [2.567, 8.049, 17.835], [1.779, 9.824, 23.756], [1.78, 6.326, 23.76], [10.258, 6.34, 20.054], [3.908, 4.643, 19.652], [1.777, 2.824, 23.756], [6.406, 6.41, 18.061], [8.092, 2.782, 19.923], [6.64, 9.835, 18.49], [8.151, 1.573, 14.94], [5.417, 1.028, 18.231], [8.806, 3.852, 16.152], [7.873, 1.288, 17.983], [4.184, 4.576, 21.747], [2.852, 9.821, 19.729], [9.433, 4.582, 21.745], [2.93, 8.075, 23.332], [5.338, 9.812, 20.148], [0.125, 9.908, 20.004], [9.437, 8.074, 21.747], [2.712, 6.238, 19.638], [2.926, 1.075, 23.329], [6.704, 1.077, 21.943], [1.445, 2.843, 18.354], [0.344, 9.824, 22.227], [5.594, 6.326, 22.231], [3.855, 8.083, 19.459], [9.346, 8.234, 19.668], [9.43, 1.081, 21.744], [1.459, 4.576, 21.942], [9.47, 9.828, 23.695], [9.468, 2.829, 23.696], [5.3, 6.332, 20.005], [9.472, 6.326, 23.702], [2.574, 1.193, 17.954], [5.325, 8.289, 18.048], [3.922, 1.035, 19.575], [9.307, 4.469, 19.653], [6.708, 4.578, 21.941], [2.807, 2.903, 19.84], [0.156, 2.789, 20.108], [10.418, 1.369, 17.912], [4.18, 1.076, 21.746], [7.031, 6.326, 23.759], [4.221, 9.827, 23.704], [5.294, 6.332, 16.273], [9.037, 0.67, 16.381], [8.175, 1.077, 23.328], [5.173, 4.581, 18.103], [4.221, 6.324, 23.7], [8.18, 8.075, 23.33], [1.464, 8.076, 21.94], [2.926, 4.574, 23.33], [7.028, 2.828, 23.757], [6.711, 8.075, 21.942], [5.59, 2.827, 22.23], [7.03, 9.825, 23.757], [9.257, 1.16, 19.627], [7.973, 9.525, 16.906], [5.592, 9.825, 22.231], [0.129, 9.964, 16.098], [8.111, 9.994, 19.863], [0.341, 2.826, 22.227], [8.009, 6.501, 16.605], [8.178, 4.577, 23.33], [1.455, 1.075, 21.94], [7.354, 3.346, 14.718], [0.343, 6.327, 22.231], [5.349, 2.87, 20.077], [6.577, 2.901, 18.418], [4.186, 8.082, 21.749], [4.218, 2.826, 23.699], [6.096, 3.122, 16.317], [10.431, 6.185, 15.837], [1.251, 6.314, 17.966], [2.161, 7.271, 13.021], [4.412, 4.458, 16.071], [8.343, 8.547, 11.748], [5.718, 7.604, 14.772], [6.038, 8.815, 13.222], [2.626, 4.33, 17.474], [9.668, 5.287, 12.877], [0.042, 2.661, 10.648], [7.611, 4.828, 18.663], [10.375, 8.048, 17.973], [9.405, 8.219, 15.908], [1.365, 9.835, 18.026], [7.596, 7.711, 19.014], [2.665, 9.945, 13.016], [5.496, 4.387, 14.062]]}, "structure_after_r2SCAN": {"cell_angstrom": [10.5, 10.5, 29.0], "elements": "O Si O Si O O O Si Si Si Si O O O O O O O Si O O O O O O O O Si Si O O O Si Si Si Si O O O O O Si O Si Si O O Si O O O Si Si Si O O Si O O O O O O O O O O Si Si O O Si O O O O Hf O Hf O Hf O O O O O O O Hf O O O O Hf O Hf Hf Hf Hf Hf O O O O O O O O Hf Hf O O O O O O O O Hf Hf O O Hf O Hf O O Hf O Hf O Hf O O Hf O Hf O Hf Hf O Hf O O O O Yb Hg Yb O Hg O O Hg O O O Yb Yb O Hg O", "tags": "111000110111011110001100110111010010110011110001111000000001000001000001122112111111121221121221221122221211112111222112122222222112112122121122111111111111111111", "positions_angstrom": [[-0.115, 4.984, 18.09], [3.642, 2.341, 12.013], [7.002, 2.212, 10.228], [8.991, 2.382, 6.343], [5.299, 9.043, 7.242], [9.316, 6.219, 5.257], [2.558, 1.693, 13.046], [10.444, 1.184, 10.462], [4.609, 7.704, 7.825], [4.379, 5.143, 12.836], [6.758, 2.01, 11.858], [1.423, 0.393, 10.268], [9.418, 9.768, 7.605], [10.057, 0.248, 11.76], [6.951, 5.687, 9.75], [5.163, 6.052, 11.726], [4.328, 5.102, 9.53], [3.86, 3.095, 8.13], [1.38, 1.75, 6.702], [6.755, 5.609, 5.25], [3.529, 3.958, 12.133], [4.896, 7.555, 9.435], [10.026, 8.776, 5.256], [5.055, 3.831, 5.991], [7.375, 3.264, 12.639], [9.169, 0.917, 9.497], [8.08, 2.36, 7.697], [5.424, 6.132, 10.12], [0.388, 4.385, 10.348], [8.291, 9.29, 14.116], [10.437, 7.407, 7.455], [7.315, 0.546, 12.219], [5.292, 5.45, 5.923], [2.692, 6.386, 6.274], [2.697, 1.001, 9.408], [8.342, 5.941, 8.883], [8.05, 5.708, 14.186], [9.636, 5.224, 9.635], [0.071, 2.704, 6.616], [8.96, 0.892, 5.639], [1.792, 4.342, 9.559], [7.395, 9.538, 12.828], [3.322, 6.083, 13.702], [9.808, 9.132, 11.425], [9.948, 10.167, 6.106], [8.339, 5.241, 7.442], [8.464, 3.611, 5.424], [7.694, 1.436, 8.992], [10.267, 8.687, 9.906], [0.665, 5.154, 11.759], [5.168, 1.913, 12.233], [4.161, 2.634, 6.608], [5.199, 0.071, 7.757], [8.218, 5.172, 5.823], [0.951, 0.298, 6.104], [2.693, 2.35, 5.937], [10.4, 7.28, 5.824], [2.547, 5.174, 7.367], [3.906, 0.121, 8.736], [0.351, 8.476, 12.544], [8.208, 7.57, 8.724], [5.4, 6.366, 7.29], [3.919, 6.022, 5.24], [6.625, 0.3, 8.465], [1.715, 1.569, 8.266], [3.323, 2.023, 10.453], [4.995, 1.237, 6.631], [9.597, 8.398, 8.454], [3.162, 4.442, 8.695], [3.12, 7.67, 7.168], [1.366, 6.71, 5.422], [8.819, 5.826, 15.747], [2.409, 8.582, 17.779], [1.568, 10.381, 23.699], [1.569, 6.883, 23.704], [10.109, 6.884, 19.977], [3.718, 5.186, 19.623], [1.567, 3.381, 23.7], [6.22, 6.918, 17.999], [7.909, 3.331, 19.88], [6.437, 10.396, 18.402], [7.893, 1.913, 14.854], [5.23, 1.583, 18.195], [8.737, 4.221, 15.964], [7.69, 1.836, 17.942], [3.973, 5.134, 21.69], [2.698, 10.378, 19.622], [9.223, 5.139, 21.689], [2.719, 8.632, 23.275], [5.173, 10.34, 20.072], [-0.064, 10.455, 19.937], [9.227, 8.631, 21.69], [2.544, 6.791, 19.603], [2.716, 1.632, 23.272], [6.494, 1.634, 21.886], [1.247, 3.393, 18.35], [0.133, 10.381, 22.17], [5.384, 6.883, 22.174], [3.702, 8.638, 19.394], [9.167, 8.784, 19.621], [9.22, 1.638, 21.687], [1.248, 5.134, 21.885], [9.26, 10.385, 23.638], [9.258, 3.386, 23.64], [5.122, 6.865, 19.918], [9.261, 6.883, 23.646], [2.382, 1.793, 17.907], [5.168, 8.8, 17.964], [3.724, 1.614, 19.525], [9.12, 5.025, 19.603], [6.498, 5.134, 21.884], [2.603, 3.466, 19.813], [-0.05, 3.348, 20.048], [10.245, 1.894, 17.874], [3.97, 1.633, 21.69], [6.82, 6.883, 23.703], [4.01, 10.384, 23.648], [5.061, 6.742, 16.203], [8.87, 1.238, 16.373], [7.965, 1.634, 23.272], [5.007, 5.065, 18.08], [4.01, 6.881, 23.643], [7.97, 8.632, 23.274], [1.253, 8.632, 21.884], [2.716, 5.131, 23.274], [6.817, 3.385, 23.701], [6.5, 8.632, 21.886], [5.38, 3.384, 22.174], [6.819, 10.382, 23.7], [9.062, 1.698, 19.59], [7.825, 10.083, 16.821], [5.381, 10.382, 22.175], [-0.055, 10.513, 15.943], [7.933, 10.516, 19.754], [0.13, 3.384, 22.171], [7.825, 6.892, 16.481], [7.968, 5.134, 23.273], [1.244, 1.632, 21.883], [7.166, 3.695, 14.685], [0.132, 6.884, 22.174], [5.146, 3.416, 20.04], [6.411, 3.443, 18.426], [3.975, 8.639, 21.693], [4.007, 3.383, 23.642], [5.994, 3.604, 16.317], [10.234, 6.617, 15.626], [1.092, 6.855, 18.008], [1.904, 7.236, 13.062], [4.238, 4.856, 16.122], [8.275, 8.738, 11.618], [5.499, 7.849, 14.586], [5.889, 8.95, 12.962], [2.45, 4.873, 17.484], [9.521, 5.367, 12.884], [0.046, 2.793, 10.635], [7.444, 5.334, 18.571], [10.221, 8.588, 17.916], [9.21, 8.682, 15.914], [1.21, 10.388, 17.978], [7.482, 8.164, 18.897], [1.506, 10.304, 13.111], [5.248, 4.563, 14.052]]}, "run_times": ["melt and quench of 2 cells with the learned potential PET-MAD, 64 runs (162 atoms): 2,066 to 5,110 s each on 4 vCPUs (AMD EPYC, Intel Xeon).", "r²SCAN relaxation in VASP, 114 runs (162 atoms): 1,235 to 19,064 s each on 16 vCPUs (AMD EPYC, Intel Xeon).", "HSE06 single point in VASP, 3 runs (162 atoms): 1,603 to 1,974 s each on 16 vCPUs (AMD EPYC)."]}